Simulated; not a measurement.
{"formula": "ScMnCoP2", "space_group": "I-4m2", "property": "optical response and colour of a metal", "method": {"name": "r²SCAN", "program": "dft", "known_error": "In our tests on 21 metals, its reflectance near 633 nm missed the measured one by 4 percentage points in the median, but by 19 to 28 in copper, TiN and AuAl₂, and in an earlier test by 38 in VN."}, "notes": ["The spectrum is that of independent particles, without local fields or spin–orbit coupling. The free electrons' damping isn't calculated, but taken as 0.1 eV. The transitions between bands are smeared by 0.1 eV, and their lifetimes, which would smooth peaks and dips, are left out.", "A reflectance is a flat surface's at normal incidence, and the colour is that of its mirror reflection in daylight. They and ε are means over polarisations. The film is free-standing and has that mean ε, and the sunlight is AM1.5G. The sphere is far smaller than the wavelength, and a value for a range is a mean over photon energy. The dip is the lowest clear local minimum from 390 to 750 nm, and its place is only rough.", "The lowest plasmon is taken as the first energy at which ε₁ rises through zero with an ε₂ under 2, or under 5 if that zero is sharp. The strongest peak of energy loss can lie far higher. Over 8 eV ε₁ often grazes zero, so the plasmon can be many eV wide, and another zero could have counted. Its energy hasn't been tested against measurement.", "The remaining notes are on the crystal's structure and ground state.", "r²SCAN puts the magnetic metals Cr, Fe and Co too low in energy beside many of their compounds, so one that has been made can seem unstable, most of all where that element is among its competing phases."], "values": {"unscreened_plasma_energy_of_free_electrons_eV": 3.82, "least_unscreened_plasma_energy_over_polarisations_eV": 3.35, "polarisation_of_plasmon_and_onset": "along c", "lowest_plasmon_eV": 20.46, "interband_onset_eV": null, "reflectance_percent": {"450 nm": 42, "550 nm": 43, "633 nm": 42, "650 nm": 41}, "permittivity_at_633_nm": {"ε1": 5.0, "ε2": 14}, "dip_in_reflectance": {"wavelength_nm": 670, "reflectance_percent": 40}, "interband_ε2": {"0.5 eV": 34, "0.75 eV": 41, "1 eV": 26, "1.25 eV": 23, "1.5 eV": 20, "2 eV": 14, "3 eV": 14, "5 eV": 11}, "colour_CIELAB": {"L*": 71, "a*": 0, "b*": 1, "C*": 1}, "sunlight_absorbed_by_an_opaque_piece_percent": 49, "daylight_through_a_10_nm_film_percent": 32, "width_of_hyperbolic_range_eV": 0.0, "absorption_of_a_small_sphere_in_water_um2_per_um3": {"400 to 700 nm": 14, "700 to 1350 nm": 7.1}, "mean_interband_ε2_from_800_to_2500_nm": 29}, "structure": {"cell": {"a": 3.74, "c": 9.142}, "sites": [["Sc", "2a", 0, 0, 0], ["Mn", "2c", 0, 0.5, 0.25], ["Co", "2d", 0, 0.5, 0.75], ["P", "4e", 0, 0, 0.3735]], "relaxed_in": "r²SCAN", "starting_structure": "a calculated one from the Alexandria database"}, "ground_state": {"method": "r²SCAN", "program": "dft", "energy_above_hull_meV_per_atom": 159, "magnetic_order": "none"}, "notes_on_the_results": {"notes": ["The free electrons' plasma energy is 3.82 eV (3.3 across c and 4.6 along c). The plasmon is given for light polarised along c, where the crystal conducts best. That polarisation's ε₁ first rises through zero at 1.78 eV, but with an ε₂ of 7.7 that is too damped to count as a plasmon. The lowest zero that is sharp, or has little loss, is the plasmon at 20.46 eV.", "Up to 8 eV, the mean ε₂ of the transitions between bands has local peaks of 43 at 0.7 eV, 13 at 4.2 eV and 10 at 6.7 eV. For light polarised along c, the ε₂ of the transitions between bands is already over 1 at 0.3 eV, the lowest energy that is looked at, so no onset is given. A clear window, in which it stays under 1 just above the plasmon, is looked for only where the plasmon lies under 5 eV.", "At 633 nm, by axis, ε is 5.2 + 17i across c and 4.6 + 7.9i along c. Depending on the polarisation, it reflects 47% across c and 32% along c, a contrast of 15 points.", "Between 0.5 and 5 eV, a small sphere of it in water absorbs with its most prominent peak at 1.78 eV, where its cross-section for each volume is 15 μm² per μm³ and ε is 0.05 + 7.6i for the polarisation that absorbs most. By 5 eV that cross-section has risen further, to 44. The sphere's plasmon needs ε₁ near −3.5 and a small ε₂.", "From 4.81 eV to 6.23 eV, ε₁ is negative for one polarisation and positive for another, and that is the widest of several such stretches. But to count as hyperbolic it has to be larger in size than ε₂ in both, and no such range is 0.05 eV wide. Within that stretch it comes nearest at 5.60 eV, where ε is 2.1 + 7.8i across c and −2.7 + 9.8i along c."]}, "run_times": {"this_property": ["r²SCAN single point with independent-particle optics (5 atoms, 972 k-points, 486-point k-mesh for the optics, 63 bands, k·p interpolation between the k-points): 36 s on 4 vCPUs (AMD EPYC)."]}}